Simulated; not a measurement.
{"fragment": "Ru(hfac)2(CO)2", "formula": "RuC12H2O6F12", "covered_by": "hfac*, 1 in the cell, or 0.6 a nm²", "abbreviations": {"hfac": "hexafluoroacetylacetonate, C5HO2F6"}, "face": "Ru(0001)", "about": "Part of a network of reactions for the thermal atomic layer deposition of Ru on itself. The slab was cut from the crystal at rev-vdW-DF2's lattice (a = 2.711, c = 4.276 Å), and is 6.4 Å thick, with its lowest 50% of atoms held. In rev-vdW-DF2's tests of this slab with Cl, CO and an adatom, a finer k-mesh than the energies' moved an energy of adsorption by up to 0.01 eV (0.5%), a wider cell (where the site was the same) by 0.01 eV (0.6%), and more held layers by 0.07 eV (3.3%), where the percentages are of those energies' mean size.", "method": "Plane-wave PAW DFT in our DFT code. rev-vdW-DF2 made the structures and vibrations, from starts that learned potentials proposed, and r²SCAN+rVV10, optB88-vdW and RPBE are single points on those structures. optB88-vdW is close kin to rev-vdW-DF2, so their agreement shows little. RPBE has no dispersion, so it binds large fragments too weakly, to the slab and to each other. A star marks what is adsorbed. Energies are electronic, with no zero-point energy unless they say so. PET-MAD ran with D3 dispersion. The slab is Ru100, with its lowest 50 atoms held, in a cell of 1.59 nm² by 27.5 Å, with a dipole correction. Its k-mesh is 2×2 shifted for structures and 3×3 shifted for energies, which are extrapolated from a Gaussian smearing of 0.2 eV. Each energy had a search for lower electronic states. rev-vdW-DF2's also tested for a magnet, and the other methods have spin only where it found one. In a bond or a structure the slab's atoms are marked (s) and the layer's (l), and z is from the slab's highest atom under the layer alone. Atoms count as bonded within 1.22 times the sum of their covalent radii plus 0.1 Å, and hollows of different stacking aren't told apart. Wavenumbers are with the slab held still, so by the reduced mass the stretch of a bond to one of its atoms is too low, by up to about half where that atom is much the lighter. The layer is held still too, so the stretch of a heavy atom's bond to one of its light atoms can be several times too low. The layer's copies are spectators, and whatever the equation names is added to them. Every structure has that same count, which stay whole on the slab but are arranged anew, and its energy is taken against the layer alone, as its own search arranged it, which needn't be the lowest way. What is added can squeeze the spectators into the rest of a small cell, which can cost more than on a wide face at this coverage. Only a metal atom that is added, bare or in a complex, may bond to spectators, and not if one of its ligands is their like. Any other bond to one counts as another species, and so as another step. Whether such a layer would form, or last at a process's temperature, isn't tested here.", "the_layer_alone_in_rev-vdW-DF2": {"copies_by_their_bonds": {"C to 1 Ru (×2); C to 2 Ru; O to 2 Ru (×2)": 1}}, "known_errors": ["Against 9 binding energies of H, O and small molecules on Ru, Rh and Ir, derived from measurements, the mean absolute error was 0.33 eV (29% of the mean size) in rev-vdW-DF2, 0.49 (43%) in r²SCAN+rVV10, 0.33 (29%) in optB88-vdW and 0.29 (25%) in RPBE. In rev-vdW-DF2, all of them were too strong. RPBE's error is mostly that of NH₃ and two alkanes, which it binds too weakly or not at all. In rev-vdW-DF2, 7 differences between them of over 0.2 eV (0.61 on average) were 25% off, and 100% had the right sign. So rev-vdW-DF2 missed our pass mark (0.2 eV and 25%, with differences under 50% off and 85% right in sign). Trends between faces are barely tested. No measured case had a halogen, a precursor or a large ligand, or was on Mo or a compound.", "In all 26 whole reactions that were checked against tabulated enthalpies (of metal halides, carbonyls and RuO₄), all four methods put the way from the gaseous precursor to the film too far uphill, by a mean 1.6 to 1.9 eV a molecule (47% to 57% of the mean size). Their spread doesn't show this error, and how it's shared among the steps is unknown.", "That check is of clean faces. Among spectators only two values were checked, water's binding among O on Ru and CO's barrier to burning among O on Rh (with 0.44 of a layer, against the measured 0.5), and the mean absolute error was 0.18 eV (20% of the mean size) in rev-vdW-DF2, 0.33 (37%) in r²SCAN+rVV10, 0.18 (21%) in optB88-vdW and 0.27 (30%) in RPBE. These are too few for a pass.", "A lower arrangement may exist. A fragment that is no step's reactant has seldom had such a start.", "Of 161 random states and tops on covered faces, a search twice as long from another seed found one lower by over 0.1 eV for 29 (18%), by 1.12 eV at most, and only a higher one for 25. It found one for 1 of the 2 that had none.", "In 14 random cases with no spin in the narrower cells, VASP's r²SCAN+rVV10 gave the saddles' heights over their two ends within 0.008 eV of this program's on average (1.0% of their mean size), and 0.04 eV at worst."], "search": "The learned potential PET-MAD relaxed 56 starts, and then 48 changes to the lowest. The starts brought the free molecule down onto the layer or into a hole in it, or took its poses from the clean face, so a lower form may lie behind a barrier. One more had DFT's state on the clean face, held while the spectators settled. Another learned potential relaxed the lowest again. DFT relaxed 6 of the proposed structures. The given state is from one that was taken from the path of a step.", "reaction": "Ru(hfac)2(CO)2(g) → Ru(hfac)2(CO)2*", "its_energy_eV": {"covered": {"rev-vdW-DF2": -3.27, "r²SCAN+rVV10": -4.45, "optB88-vdW": -3.55, "RPBE": 1.64, "range": "6.09 eV, 189% of their mean size (1.18 eV without RPBE)", "signs": "differ, but only by RPBE's"}, "clean": {"rev-vdW-DF2": -3.35, "r²SCAN+rVV10": -4.46, "optB88-vdW": -3.48, "RPBE": 1.03}}, "rise_from_the_clean_face_eV": {"rev-vdW-DF2": 0.08, "r²SCAN+rVV10": 0.01, "optB88-vdW": -0.07, "RPBE": 0.6, "range": "0.67 eV, 353% of their mean size (0.15 eV without RPBE)", "signs": "differ"}, "entrance": "PET-MAD pressed the molecule through the layer onto the slab and lifted it off in several ways, and DFT relaxed only the highest point of the lowest one or two, with the height of its centre held and springs that keep its bonds from stretching far, which can raise it. A point whose layer then moved by over 0.8 Å is passed over, so the easiest way in may be lower. It lay 5.8 Å from the slab, and at -0.08 eV against the free molecule in rev-vdW-DF2. So no clear barrier over the gas was seen, but the potential may hide one further in.", "in_rev-vdW-DF2": {"bonded": "O to 1 Ru (×3); C to 1 Ru (×5)", "bonded_on_the_clean_face": "O to 1 Ru (×3); C to 1 Ru (×5)", "bonds_to_the_slab_Å": {"O6–Ru(s)": [2.21], "C7–Ru(s)": [2.17], "C8–Ru(s)": [2.29], "C10–Ru(s)": [2.22], "O11–Ru(s)": [2.07], "C22–Ru(s)": [2.33], "C24–Ru(s)": [2.18], "O25–Ru(s)": [2.04]}, "own_bonds_Å": {"Ru1–C2": 1.86, "C2–O3": 1.15, "Ru1–C4": 1.87, "C4–O5": 1.15, "Ru1–O6": 2.12, "O6–C7": 1.4, "C7–C8": 1.46, "C8–C10": 1.47, "Ru1–O11": 2.12, "C10–O11": 1.41, "C10–C12": 1.53, "C12–F13": 1.36, "C12–F14": 1.37, "C12–F15": 1.35, "C7–C16": 1.52, "C16–F17": 1.35, "C16–F18": 1.39, "C16–F19": 1.35, "Ru1–O20": 2.07, "O20–C21": 1.26, "C21–C22": 1.44, "C22–C24": 1.5, "Ru1–O25": 2.19, "C24–O25": 1.42, "C24–C26": 1.53, "C26–F27": 1.36, "C26–F28": 1.36, "C26–F29": 1.36, "C21–C30": 1.55, "C30–F31": 1.37, "C30–F32": 1.35, "C30–F33": 1.33}, "bader_charge_e": -1.7, "bader_charges_e": {"Ru1": 1.3, "C2": 0.99, "O3": -1.07, "C4": 1.01, "O5": -1.07, "O6": -0.99, "C7": 0.42, "C8": -0.12, "C10": 0.39, "O11": -1.03, "C12": 1.73, "F13": -0.62, "F14": -0.64, "F15": -0.64, "C16": 1.7, "F17": -0.64, "F18": -0.62, "F19": -0.62, "O20": -1.04, "C21": 0.84, "C22": -0.15, "C24": 0.37, "O25": -1.02, "C26": 1.7, "F27": -0.62, "F28": -0.64, "F29": -0.64, "C30": 1.76, "F31": -0.64, "F32": -0.62, "F33": -0.62}, "work_function_eV": {"the_layer_alone": 5.46, "with_it": 5.6}, "wavenumbers_cm-1": "32 42 44 51 54 61 66 69 79 85 91 92 101 103 110 117 126 132 137 147 154 181 184 193 207 227 232 235 252 258 277 280 303 345 358 367 382 390 419 434 446 457 464 468 487 491 500 504 506 516 526 535 538 552 554 565 569 591 604 622 631 660 677 687 700 730 742 755 780 784 818 867 892 932 949 960 1004 1024 1028 1038 1045 1079 1083 1095 1100 1140 1143 1157 1158 1187 1202 1221 1337 1361 1516 1997 2058 2814 3054", "to_the_nearest_spectators_Å": ["F15–F(l) 2.51"], "structure_Å": "Ru1 0.00 0.00 3.15; C2 0.97 0.66 4.59; O3 1.46 0.95 5.59; C4 -0.13 -1.55 4.19; O5 -0.18 -2.48 4.86; O6 1.75 -0.46 2.04; C7 2.71 0.56 2.03; C8 2.46 2.00 2.07; H9 3.25 2.61 2.52; C10 1.13 2.62 1.94; O11 0.10 1.66 1.84; C12 0.70 3.70 2.94; F13 0.78 3.29 4.23; F14 -0.62 4.02 2.72; F15 1.41 4.84 2.85; C16 3.93 0.10 2.82; F17 4.95 0.99 2.80; F18 4.43 -1.09 2.31; F19 3.65 -0.16 4.11; O20 -1.65 1.05 3.84; C21 -2.67 1.32 3.15; C22 -3.22 0.61 2.04; H23 -4.32 0.76 2.03; C24 -2.84 -0.84 1.87; O25 -1.43 -1.01 1.84; C26 -3.45 -1.76 2.93; F27 -3.00 -1.49 4.19; F28 -4.80 -1.65 2.97; F29 -3.14 -3.06 2.69; C30 -3.47 2.53 3.69; F31 -3.51 3.52 2.75; F32 -4.76 2.17 3.93; F33 -2.95 3.04 4.80; Ru(s) 1.64 -1.07 -0.08; Ru(s) 3.03 1.21 -0.01; Ru(s) 1.58 3.52 -0.04; Ru(s) 0.22 1.25 -0.18; Ru(s) -2.50 1.27 -0.08; Ru(s) -3.74 -1.15 -0.09; Ru(s) -1.09 -1.12 -0.16; F(l) 3.86 5.36 2.81"}, "doubts": ["Some of these results are doubtful; see the notes after them."], "notes_on_the_results": {"doubts": ["In rev-vdW-DF2 1 of 6 starts of Ru(hfac)2(CO)2* didn't stay as they were. The lowest of those became Ru(hfac)2(CO)* + CO*, 0.05 eV above the given state, which may be short-lived."]}, "run_times": ["a search for a fragment's layers with the learned potential PET-MAD (212 atoms): 6,185 s on 16 vCPUs (AMD EPYC).", "anneals by molecular dynamics, and relaxations with a learned potential, and not DFT (114 atoms): 73 s on one shared H100.", "relaxations with a learned potential, and not DFT, 2 runs (114 to 147 atoms): 2 to 4 s each on one shared H100.", "rev-vdW-DF2 relaxation of a slab in our DFT code, 11 runs (114 to 147 atoms): 189 to 1,568 s each on 16 vCPUs (AMD EPYC, Intel Xeon).", "a run of our DFT code that needed more memory, 5 runs (114 to 147 atoms): 369 to 1,175 s each on 16 vCPUs (AMD EPYC, Intel Xeon).", "rev-vdW-DF2 single point on a slab in our DFT code, with a search for lower electronic states, 5 runs (114 to 147 atoms): 427 to 731 s each on 32 vCPUs (AMD EPYC).", "a search for a fragment's poses with the learned potential PET-MAD (133 atoms): 2,227 s on 16 vCPUs (AMD EPYC).", "a search for a fragment's poses among spectators with the learned potential PET-MAD (147 atoms): 2,079 s on 16 vCPUs (AMD EPYC).", "a search for spectators' places around a held fragment with the learned potential PET-MAD (147 atoms): 274 s on 16 vCPUs (AMD EPYC).", "r²SCAN+rVV10 single point on a slab in our DFT code, with a search for lower electronic states, 4 runs (114 to 147 atoms): 446 to 744 s each on 16 vCPUs (AMD EPYC, Intel Xeon).", "optB88-vdW single point on a slab in our DFT code, with a search for lower electronic states, 4 runs (114 to 147 atoms): 130 to 221 s each on 16 vCPUs (AMD EPYC, Intel Xeon).", "RPBE single point on a slab in our DFT code, with a search for lower electronic states, 4 runs (114 to 147 atoms): 150 to 226 s each on 16 vCPUs (AMD EPYC, Intel Xeon).", "rev-vdW-DF2 single point on a slab in our DFT code, with a search for lower electronic states, 2 runs (114 atoms): 122 to 128 s each on 16 vCPUs (Intel Xeon).", "rev-vdW-DF2 force constants of an adsorbate by finite differences in our DFT code, 6 runs (147 atoms): 1,336 to 2,863 s each on 16 vCPUs (AMD EPYC, Intel Xeon).", "rev-vdW-DF2 relaxation with a molecule's height held in our DFT code, with the learned potential PET-MAD choosing the steps, 2 runs (147 atoms): 483 to 528 s each on 16 vCPUs (AMD EPYC)."]}